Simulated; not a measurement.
{"formula": "K3AgCo2F9", "space_group": "C2/m", "property": "effective masses", "method": {"name": "r²SCAN+U without spin–orbit coupling or phonons, as the bare bands' conductivity masses, averaged over each edge's carriers at 300 K", "program": "The DFT code and BoltzTraP2 26.3.1"}, "notes": ["A carrier's mass is the harmonic mean over directions.", "The distance to the next band is the least at one k-point, among the states within 0.1 eV of the edge.", "The moments are held in their order, which a real crystal may have lost at 300 K. Another order, even of nearly the same energy, can halve or double a heavy mass.", "These masses can depend strongly on the U, and with the same U two codes differed by a quarter in one of our tests. Real carriers in such a crystal may hop as small polarons, which are left out.", "The remaining notes are on the crystal's structure and ground state.", "r²SCAN+U can choose the wrong magnetic order, or give one to a crystal that really has none."], "caution": "Some of these results are doubtful; see the notes after them.", "values": {"electron_mass_mₑ": 1.2, "electron_masses_by_direction_mₑ": {"along b": 0.83, "at 2° from the normal to the ab plane": 0.93, "at 2° from a": 6.5}, "electron_density_of_states_mass_mₑ": 1.3, "effective_density_of_conduction_states_at_300_K_per_cm3": 3.9e+19, "distance_to_the_next_conduction_band_of_its_spin_eV": 3.41, "hole_mass_mₑ": 12, "hole_masses_by_direction_mₑ": {"at 6° from [10−1]": 6.7, "along b": 18, "at 14° from [101]": 21}, "hole_density_of_states_mass_mₑ": 9.6, "effective_density_of_valence_states_at_300_K_per_cm3": 7.4e+20, "distance_to_the_next_valence_band_of_its_spin_eV": 0.0}, "structure": {"cell": {"a": 10.242, "b": 5.799, "c": 7.25, "beta": 92.5}, "sites": [["K", "2a", 0, 0, 0], ["K", "4i", 0.3282, 0, 0.6702], ["Ag", "2c", 0, 0, 0.5], ["Co", "4i", 0.3389, 0, 0.1563], ["F", "2b", 0, 0.5, 0], ["F", "4e", 0.25, 0.25, 0], ["F", "4i", 0.1947, 0, 0.3271], ["F", "8j", 0.0707, 0.2556, 0.6892]], "relaxed_in": "r²SCAN+U (U = 2.3 eV on Co)", "starting_structure": "a calculated one from the Alexandria database"}, "ground_state": {"method": "r²SCAN+U", "program": "dft", "energy_above_hull_meV_per_atom": 16, "magnetic_order": "antiferromagnetic"}, "notes_on_the_results": {"notes": ["The gap of these bands, 0.23 eV, is well under HSE06's, 0.93, but HSE06 can overstate the gaps of such compounds, so either may be the nearer.", "The real crystal may be a metal, without these band edges.", "The magnetic cell is twice as large as the crystal's primitive cell. That folds the bands, so the next band can be the same one, brought from another wavevector.", "The remaining notes are on the crystal's structure and ground state.", "The crystal's relaxation began in space group P-3m1 with 15 atoms in the primitive cell, and didn't keep that symmetry.", "Against the structure on which the magnetic orders were first compared, the lowest one's relaxation strains the crystal by up to 2.8% and shifts atoms by up to 0.22 Å.", "The crystal has moments on Ag, which has no U, and in our tests on such compounds so narrow a gap in r²SCAN+U was typically a seventh of HSE06's."], "on_the_method": {"known_error": "We have no test on magnets or on bands as narrow as its holes', whose masses depend strongly on the functional and the U, and whose real carriers often hop as small polarons."}}, "run_times": {"this_property": ["r²SCAN+U single point with band energies, 5 runs (30 atoms, 288 k-points, spin-polarised): from 2.4 min (bands at 39 k-points) to 7.1 min (bands at 320 k-points) on 16 vCPUs (Intel Xeon), summing to 25 min.", "BoltzTraP2, band interpolation and Boltzmann transport (30 atoms, 12 bands, 542 irreducible k-points): 7 s on 4 vCPUs (AMD EPYC).", "Together these used 6.6 vCPU-hours."]}}